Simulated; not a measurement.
{"formula": "Rb2TiBr5Cl", "space_group": "I4mm", "property": "orbital make-up of the electronic states", "method": {"name": "r²SCAN+rVV10, with Löwdin's projections of the states", "program": "our DFT code", "known_error": "In our tests on 61 crystals, our DFT code and VASP agreed within 0.05 eV on a centre and 1 point on a share nine times in ten, but another choice of orbitals often changes a share by 10 to 60% of itself, and typically moves a centre by 0.1 eV, or by 0.3 for an early metal's d and 0.7 for a metal's p."}, "notes": ["Our DFT code projects the states on free atoms' orbitals, made orthogonal by Löwdin's method, and our own script averages over energy, so counts and shares are approximate.", "A shell's centre is the mean energy of the middle 80% of its filled states, over all its element's atoms, and its marks are the means around their 10% and 90% points. Its count includes its share of the bonds, so a formally empty shell has one too.", "Energies are from the valence-band top, and states are counted down to −17 eV. A shell may have gaps between its marks, so its centre is a mean and needn't be a level. Weight in a distant band can pull a mark far out, and the centre too.", "The shares of the highest filled and the lowest empty state are means over any states that are degenerate with them. Those within 0.3 eV can differ, since a flatter band nearby can outweigh that state.", "The rest of the states lies in shells that aren't named, such as most elements' outer s, or in no orbital, as between the atoms. Most metals' empty p shells aren't projected on, so their neighbours' counts and shares take in part of that weight.", "These states are calculated without spin–orbit coupling, which would split Br 4p and Rb 4p.", "The remaining notes are on the crystal's structure and ground state.", "The gap of a halide in r²SCAN+rVV10 is typically 25 to 35% too narrow, by our tests."], "structure": {"cell": {"a": 7.327, "c": 10.229}, "sites": [["Rb", "4b", 0, 0.5, 0], ["Ti", "2a", 0, 0, 0.2468], ["Br", "2a", 0, 0, 0.4924], ["Br", "8c", 0.2428, 0.2428, 0.25], ["Cl", "2a", 0, 0, 0.0191]], "relaxed_in": "r²SCAN+rVV10", "starting_structure": "a calculated one from the Alexandria database"}, "values": {"filled_shells": {"Rb 4p": {"electrons_per_atom": 6.0, "centre_eV": -9.38, "lower_mark_eV": -9.4, "upper_mark_eV": -9.3}, "Ti 3d": {"electrons_per_atom": 2.5, "centre_eV": null, "lower_mark_eV": null, "upper_mark_eV": -1.9}, "Br 4p": {"electrons_per_atom": 5.5, "centre_eV": -1.6, "lower_mark_eV": -3.0, "upper_mark_eV": -0.4}, "Cl 3p": {"electrons_per_atom": 5.5, "centre_eV": -2.32, "lower_mark_eV": -3.4, "upper_mark_eV": -0.8}}, "shares_within_0.3_eV_of_the_valence_band_top_percent": {"Br 4p": 96, "Cl 3p": 3, "the rest": 1}, "shares_within_0.3_eV_of_the_conduction_band_bottom_percent": {"Ti 3d": 82, "Br 4p": 12, "Cl 3p": 3, "the rest": 2}, "shares_of_the_highest_filled_state_percent": {"Br 4p": 100}, "shares_of_the_lowest_empty_state_percent": {"Ti 3d": 86, "Br 4p": 9, "the rest": 4}}, "ground_state": {"method": "r²SCAN+rVV10", "program": "our DFT code", "energy_above_hull_meV_per_atom": 2, "magnetic_order": "none"}, "notes_on_the_results": {"notes": ["Part of Ti 3d lies far down, among the s bands, which pull its lower mark down to −6.8 eV, and can pull its centre too, which comes out at −2.64 eV, so neither is given as a value.", "The highest energy at which Rb 4p holds most of the states is −9.29 eV, and the next band begins 5.15 eV above that."]}, "run_times": {"this_property": ["Our DFT code, r²SCAN+rVV10 single point with density of states (9 atoms, 5×5×5 k-mesh, 11×11×11 k-mesh for the density of states): 21 s on 16 vCPUs (AMD EPYC)."]}}